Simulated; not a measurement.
{"step": "W((CH3)3CN)(N(CH3)2)2* → W(N(CH3)2)2* + (CH3)3CN*", "face": "tetragonal WSi₂(112)", "about": "Part of a network of reactions for the thermal atomic layer deposition of WSi2 on itself. The slab was cut from the crystal at rev-vdW-DF2's lattice (a = 3.226, c = 7.858 Å), and is 8.4 Å thick, with its lowest 57% of atoms held and Si outermost. In rev-vdW-DF2 it had the lowest surface energy of 19 endings of 9 low-index faces that aren't polar, each in its smallest cell, at chemical potentials midway between those of the film's equilibria with its two neighbouring solids. In rev-vdW-DF2's tests of this slab with Cl, CO and an adatom, a finer k-mesh than the energies' moved an energy of adsorption by up to 0.005 eV (0.3%), a wider cell (where the site was the same) by 0.04 eV (2.4%), and more held layers by 0.09 eV (5.5%), where the percentages are of those energies' mean size. Its outer atoms shift off their symmetric places, in patterns that lie within 0.02 eV a cell of one another. The film is taken to be this form of the crystal, though it may grow in another, or be amorphous.", "method": "Plane-wave PAW DFT in our DFT code. rev-vdW-DF2 made the structures and vibrations, from starts that learned potentials proposed, and r²SCAN+rVV10, optB88-vdW and RPBE are single points on those structures. optB88-vdW is close kin to rev-vdW-DF2, so their agreement shows little, and RPBE has no dispersion, so it binds large fragments too weakly. A star marks what is adsorbed. Each fragment is alone in its cell on a clean face, where a film that grows is crowded and rough. Energies are electronic, with no zero-point energy unless they say so. The slab is W32Si80, with its lowest 64 atoms held, in a cell of 1.66 nm² by 27.5 Å, with a dipole correction. Its k-mesh is 2×2 shifted for structures and 3×3 shifted for energies, which are extrapolated from a Gaussian smearing of 0.2 eV. Each energy had a search for lower electronic states. rev-vdW-DF2's also tested for a magnet, and the other methods have spin only where it found one. Wavenumbers are with the slab held still, so by the reduced mass the stretch of a bond to one of its atoms is too low, by up to about half where that atom is much the lighter. Reactants and products are each at their lowest found, and apart, from runs that aren't among those timed here. Atoms count as bonded within 1.22 times the sum of their covalent radii plus 0.1 Å, and hollows of different stacking aren't told apart.", "search": "The learned potential PET-MAD began 18 scans and 40 guesses with the bonds half made, and refined the lowest, which it also tried at 24 other places. Another learned potential climbed from 32 copies of the lowest tops. DFT tried 3 of the lowest paths, and a lower one may exist. Moves between sites and conformers are taken to be faster than the step. One calculator jumped between all these structures, which is the likely cause of any warning on its trajectory's energy.", "known_errors": ["Against 15 barriers of small molecules on Ru, Rh, Ir and NiAl, derived from measurements (three are those of functionals that match molecular beams, one of them RPBE), the mean absolute error was 0.41 eV (46% of the mean size) in rev-vdW-DF2, 0.50 (55%) in r²SCAN+rVV10, 0.35 (39%) in optB88-vdW and 0.16 (18%) in RPBE. On average rev-vdW-DF2 put the 7 from the gas 0.56 eV (77%) too low, the 5 splittings on the surface 0.29 eV (31%) too low and the 3 recombinations 0.28 eV (22%) too high. In rev-vdW-DF2, 29 differences between them of over 0.2 eV (0.87 on average) were 58% off, and 86% had the right sign. So rev-vdW-DF2 missed our pass mark (0.2 eV and 25%, with differences under 50% off and 85% right in sign). RPBE met it. Trends between faces are barely tested. No measured case had a halogen, a precursor or a large ligand, or was on Mo or a silicide.", "In all 26 whole reactions that were checked against tabulated enthalpies (of metal halides, carbonyls and RuO₄), all four methods put the way from the gaseous precursor to the film too far uphill, by a mean 1.6 to 1.9 eV a molecule (47% to 57% of the mean size). Their spread doesn't show this error, and how it's shared among the steps is unknown.", "A random 162 steps were searched again on PET-MAD alone, about three times as hard and from another seed. In rev-vdW-DF2 its top was over 0.1 eV lower (about 14% of a typical barrier) in 24, and that much higher in 11. Only 10 of the lower ones were converged saddles that lead to the products, and those were at most 0.5 eV lower.", "As a test of the program alone, VASP made r²SCAN+rVV10 single points on the same structures for 1099 steps of smaller fragments without spin. Its barriers differed from our DFT code's by a mean 0.004 eV (0.6% of their mean size), and by at most 0.03."], "outcome": "The top is a saddle that was converged on DFT's forces, with a negative curvature along its mode. DFT relaxations from its two sides gave the structures before and after it. Those could stop at 0.05 eV/Å, so either may be a shelf and no true minimum.", "top_above_the_reactants_eV": {"rev-vdW-DF2": 1.17, "r²SCAN+rVV10": 1.24, "optB88-vdW": 1.18, "RPBE": 1.35, "range": "0.18 eV, 15% of their mean size (0.07 eV without RPBE)"}, "reaction_energy_eV": {"rev-vdW-DF2": -0.32, "r²SCAN+rVV10": -0.33, "optB88-vdW": -0.27, "RPBE": -0.07, "range": "0.26 eV, 105% of their mean size (0.06 eV without RPBE)", "signs": "agree"}, "rates": {"about": "By transition-state theory, at kT/h over the highest in free energy of the top and the two sides, with no tunnelling, diffusion or count of equivalent paths. Where two fragments meet, a constant is per site, and is to be multiplied by both coverages. The adsorbate's atoms vibrate harmonically on a rigid slab, with imaginary modes and those under 50 cm⁻¹ raised to that, which understates the entropy of what is loosely bound.", "°C": [200, 300, 400], "forward": {"rev-vdW-DF2_zero_point_change_to_the_top_eV": -0.07, "rev-vdW-DF2_prefactor_over_the_top_at_300_°C_per_s": "5.2e+12", "log10_rate_constant_per_s": {"rev-vdW-DF2": [0.9, 3.0, 4.5], "r²SCAN+rVV10": [0.1, 2.4, 3.9], "optB88-vdW": [0.8, 2.9, 4.4], "RPBE": [-1.0, 1.5, 3.2], "range": [1.9, 1.5, 1.3], "range_without_RPBE": [0.8, 0.6, 0.6]}}, "backward": {"rev-vdW-DF2_zero_point_change_to_the_top_eV": -0.03, "rev-vdW-DF2_prefactor_over_the_top_at_300_°C_per_s": "1.2e+13", "log10_rate_constant_per_s": {"rev-vdW-DF2": [-2.6, 0.2, 2.1], "r²SCAN+rVV10": [-3.5, -0.6, 1.5], "optB88-vdW": [-2.1, 0.5, 2.4], "RPBE": [-1.8, 0.8, 2.7], "range": [1.7, 1.4, 1.2], "range_without_RPBE": [1.4, 1.1, 0.9]}}}, "in_rev-vdW-DF2": {"apart": {"W((CH3)3CN)(N(CH3)2)2*": "W to 5 Si and 2 W; N to 1 Si (×2)", "W(N(CH3)2)2*": "W to 5 Si and 2 W; N to 1 Si (×2)", "(CH3)3CN*": "N to 2 Si and 1 W"}, "along_the_path": {"before": {"eV_against_the_top_on_the_structures_mesh": -0.57, "parting_W1–N15_Å": 1.95, "bonded": "W to 5 Si and 2 W; N to 1 Si (×3)"}, "top": {"eV_against_the_top_on_the_structures_mesh": 0.0, "parting_W1–N15_Å": 2.28, "bonded": "W to 5 Si and 2 W; N to 1 Si (×3)"}, "after": {"eV_against_the_top_on_the_structures_mesh": -1.03, "parting_W1–N15_Å": 3.43, "bonded": "W to 5 Si and 2 W; N to 2 Si; N to 1 Si (×2)"}}, "at_the_top": {"bonds_to_the_slab_Å": {"W1–Si(s)": [2.42, 2.47, 2.49, 2.56, 2.62], "W1–W(s)": [3.01, 3.19], "N15–Si(s)": [1.84], "N20–Si(s)": [1.83], "N29–Si(s)": [1.82]}, "own_bonds_Å": {"C2–C6": 1.54, "C6–C7": 1.53, "C6–C11": 1.54, "W1–N15": 2.28, "C6–N15": 1.49, "W1–N20": 2.4, "C16–N20": 1.47, "N20–C21": 1.48, "W1–N29": 2.61, "C25–N29": 1.47, "N29–C30": 1.47}, "bader_charge_e": -1.94, "bader_charges_e": {"W1": 0.52, "C2": 0.02, "C6": 0.35, "C7": 0.01, "C11": 0.02, "N15": -1.39, "C16": 0.31, "N20": -1.35, "C21": 0.3, "C25": 0.32, "N29": -1.36, "C30": 0.31}, "work_function_eV": {"clean": 4.64, "with_it": 3.76}, "d_band_centre_of_the_bonded_atoms_when_clean_eV": -0.3, "largest_move_of_a_slab_atom_Å": 0.28, "wavenumbers_cm-1": "133i 41 72 84 92 101 108 127 131 155 165 168 179 190 213 230 234 254 267 271 276 283 290 294 297 325 349 373 378 401 451 476 508 513 529 765 882 894 900 902 907 924 1004 1007 1016 1020 1074 1076 1111 1119 1128 1132 1144 1191 1194 1205 1211 1327 1333 1361 1379 1381 1402 1405 1409 1416 1419 1422 1423 1431 1432 1435 1440 1442 1444 1448 1456 1459 2883 2891 2898 2901 2919 2926 2944 2950 2957 2961 2975 2982 2993 2997 2999 3008 3013 3016 3023 3028 3050", "structure_Å": "W1 0.00 0.00 0.63; C2 1.07 1.03 3.82; H3 1.59 1.04 4.79; H4 0.05 1.41 3.98; H5 1.00 0.00 3.46; C6 1.81 1.91 2.81; C7 3.30 1.51 2.81; H8 3.43 0.46 2.51; H9 3.71 1.63 3.83; H10 3.88 2.16 2.14; C11 1.71 3.38 3.25; H12 2.30 4.03 2.58; H13 0.66 3.71 3.23; H14 2.09 3.50 4.28; N15 1.17 1.77 1.46; C16 -2.69 -0.34 2.65; H17 -2.16 -0.48 3.61; H18 -3.72 0.00 2.86; H19 -2.76 -1.30 2.13; N20 -1.97 0.65 1.83; C21 -2.07 1.98 2.46; H22 -3.12 2.35 2.42; H23 -1.42 2.69 1.94; H24 -1.78 1.92 3.52; C25 -0.20 -2.83 2.74; H26 -0.31 -2.32 3.71; H27 0.11 -3.87 2.93; H28 -1.17 -2.85 2.23; N29 0.80 -2.13 1.92; C30 2.13 -2.24 2.54; H31 2.87 -1.73 1.91; H32 2.42 -3.30 2.63; H33 2.12 -1.79 3.54; Si(s) 0.04 -0.15 -1.84; W(s) -0.70 2.26 -1.24; W(s) 2.46 -0.91 -1.18; Si(s) 1.74 1.44 -0.26; Si(s) -1.58 -1.76 -0.50; Si(s) -2.32 0.66 0.03; Si(s) 0.75 -2.39 0.12"}}, "notes": ["Whatever has over nine atoms other than H is in a wider cell than the rest. Each energy is taken against its own cell's clean slab."], "run_times": ["a search for a fragment's poses with the learned potential PET-MAD (145 atoms): 1,285 s on 16 vCPUs (AMD EPYC).", "a search for a step's saddles with the learned potential PET-MAD (145 atoms): 2,201 s on 16 vCPUs (Intel Xeon).", "rev-vdW-DF2 search for a saddle and its ends in our DFT code, with the learned potential PET-MAD choosing the steps, 2 runs (145 atoms): 1,039 to 1,132 s each on 16 vCPUs (AMD EPYC).", "rev-vdW-DF2 relaxation of a slab in our DFT code (112 atoms): 51 s on 16 vCPUs (AMD EPYC).", "rev-vdW-DF2 single point on a slab in our DFT code, with a search for lower electronic states, 3 runs (112 to 145 atoms): 35 to 885 s each on 16 vCPUs (AMD EPYC, Intel Xeon).", "r²SCAN+rVV10 single point on a slab in our DFT code, with a search for lower electronic states, 2 runs (112 to 145 atoms): 165 to 776 s each on 16 vCPUs (AMD EPYC, Intel Xeon).", "optB88-vdW single point on a slab in our DFT code, with a search for lower electronic states, 2 runs (112 to 145 atoms): 110 to 174 s each on 16 vCPUs (AMD EPYC, Intel Xeon).", "RPBE single point on a slab in our DFT code, with a search for lower electronic states, 2 runs (112 to 145 atoms): 62 to 69 s each on 16 vCPUs (AMD EPYC).", "searches for saddles and their ends with a learned potential, and not DFT (145 atoms): 13 s on one shared H100.", "rev-vdW-DF2 force constants of an adsorbate by finite differences in our DFT code, 6 runs (145 atoms): 609 to 3,965 s each on 16 vCPUs (AMD EPYC, Intel Xeon)."]}